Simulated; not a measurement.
{"formula": "AgSbO3", "space_group": "Fd-3m", "property": "the band gap as a Kohn–Sham gap plus an explicit derivative discontinuity", "method": {"name": "the GLLB-SC potential, starting from the crystal as relaxed in r²SCAN", "program": "GPAW 26.7.0", "run_in": "GLLB-SC", "in_general": "Kuisma and colleagues' potential (2010) models exact exchange, and jumps when an electron is added. It runs self-consistently on the ground state's structure, in any antiferromagnetic order, without spin–orbit coupling. Against measured gaps (Tran and Blaha's list, 2017), at measured cells, ours err by 0.35 eV without bias for 29 common s–p semiconductors. They average 0.8 eV too high for 19 wide-gap insulators, and 0.9 too low for four copper(I) compounds. GPAW gives the levels and the discontinuity, and our own scripts find the band edges. Any check in JDFTx uses pseudopotentials from an atomic solver of our own, since it can't read GPAW's files."}, "values": {"band_gap_in_GLLB-SC_in_eV": 2.03, "excess_of_the_least_direct_gap_over_the_band_gap_in_GLLB-SC_in_eV": 0.01}, "structure": {"origin_choice": 2, "cell": {"a": 10.285}, "sites": [["Ag", "16c", 0, 0, 0], ["Sb", "16d", 0.5, 0.5, 0.5], ["O", "48f", 0.4257, 0.125, 0.125]], "relaxed_in": "r²SCAN", "starting_structure": "a measured one from the Crystallography Open Database"}, "notes_on_the_results": {"notes": ["Band gap in GLLB-SC, by GPAW, on the structure that r²SCAN gave: 2.03 eV, indirect, from L to Γ. The least direct gap is 2.04 eV, at Γ.", "The Kohn–Sham levels lie 1.38 eV apart, and the derivative discontinuity raises the empty ones by 0.65 eV.", "Band gap in r²SCAN itself, by our DFT code in the ground state: 0.95 eV, direct, at Γ."]}, "run_times": {"this_calculation": ["GPAW, GLLB-SC ground state and band-edge search (20 atoms, 4×4×4 k-mesh): 6.6 min on 16 vCPUs (AMD EPYC)."]}}